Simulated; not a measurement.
{"formula": "YMg3Ir", "space_group": "P2_1/m", "property": "relaxed structure and formation energy", "method": {"name": "r²SCAN", "program": "our DFT code", "known_error": "On alloys and other crystals with few anions or none in our tests, it missed measured formation enthalpies by 0.05 eV per atom and volumes by 1.5% on average. Its competing phases and elements may have used any of our builds. Put on one zero, their energies agreed within 0.13 meV per atom in nine of ten, but about one magnetic run in fifty ended in another state."}, "notes": ["A learned potential took the relaxation's first steps, and DFT finished it. No distortion of lower symmetry was looked for, except any that an order of spins or orbitals brings, so the crystal may be unstable against one.", "The values with spin–orbit coupling rest on a further run, with no atom moved. All the others leave it out. In our tests on six compounds, our DFT code and VASP differed by 0.01 eV per atom on average in the coupling's effect on the formation energy.", "The hull is built from a list of measured and predicted phases of these elements, in the same method. Most of those were relaxed by a learned potential and then loosely by DFT, which in a few left the potential's cell as it was.", "In our tests the cohesive energies of 22 transition metals missed by 0.4 eV per atom on average, and a compound carries its elements' errors in proportion.", "The states at the Fermi level are averaged over about 0.1 eV.", "A label such as Mg1 counts that element's sites, in the structure's order.", "The formation energy is relative to hcp Y (ferromagnetic in r²SCAN, unlike the real metal; the moments lower that metal by about 40 meV per Y atom), hcp Mg and fcc Ir.", "Our list of phases has no other structure of this formula, so none was compared."], "values": {"formation_energy_eV_per_atom": -0.39, "energy_above_hull_meV_per_atom": 40, "cohesive_energy_eV_per_atom": 3.67, "band_gap_eV": 0.0, "states_at_fermi_level_per_eV_per_atom": 0.57, "unenhanced_sommerfeld_coefficient_mJ_per_K2_per_mol_of_atoms": 1.34, "density_g_per_cm3": 5.36, "volume_Å3_per_atom": 21.92, "magnetic_order": "none", "formation_energy_with_spin_orbit_eV_per_atom": -0.379, "band_gap_with_spin_orbit_eV": 0.0, "states_at_fermi_level_with_spin_orbit_per_eV_per_atom": 0.57, "dimensions_of_bonding": 3, "is_polar": false, "nearest_neighbours_Å": {"Mg–Ir": 2.71, "Y–Ir": 2.76}, "neighbours": {"Y": "4 Ir (1 at 2.76, 1 at 2.89 and 2 at 3.11 Å), 6 Mg (2 at 3.23, 2 at 3.30 and 2 at 3.47 Å) and 2 Y at 3.54 Å", "Mg1": "1 Ir at 2.73 Å and 8 Mg at 3.07 to 3.38 Å", "Mg2": "2 Ir at 2.71 and 2.75 Å, 6 Mg at 2.88 to 3.38 Å and 3 Y (1 at 3.23, 1 at 3.30 and 1 at 3.47 Å)", "Ir": "5 Mg (2 at 2.71, 1 at 2.73 and 2 at 2.75 Å) and 4 Y (1 at 2.76, 1 at 2.89 and 2 at 3.11 Å)"}, "shortest_distances_of_other_pairs_Å": {"Ir–Ir": 3.41}, "lowest_mixture_of_other_formulas": [{"formula": "YMgIr", "space_group": "Pnma", "share_of_atoms": 0.465, "formation_energy_eV_per_atom": -0.714, "structure_is_from": "OQMD"}, {"formula": "Mg29Ir4", "space_group": "F-43m", "share_of_atoms": 0.31, "formation_energy_eV_per_atom": -0.203, "structure_is_from": "the Materials Project"}, {"formula": "Y6Mg23Ir", "space_group": "Fm-3m", "share_of_atoms": 0.225, "formation_energy_eV_per_atom": -0.154, "structure_is_by_analogy": true}], "energy_above_that_mixture_meV_per_atom": 40}, "structure": {"cell": {"a": 5.359, "b": 5.818, "c": 7.297, "beta": 105.52}, "sites": [["Y", "2e", 0.1135, 0.25, 0.4095], ["Mg", "2e", 0.0086, 0.25, 0.8901], ["Mg", "4f", 0.4872, 0.5028, 0.7897], ["Ir", "2e", 0.672, 0.25, 0.5356]], "relaxed_in": "r²SCAN", "before_relaxation": {"source": "a calculated one from the Alexandria database", "space_group": "P2_1/m", "cell": {"a": 5.437, "b": 5.813, "c": 7.356, "beta": 107.14}, "sites": [["Y", "2e", 0.1105, 0.25, 0.407], ["Mg", "2e", 0.0224, 0.25, 0.8883], ["Mg", "4f", 0.4962, 0.5018, 0.7917], ["Ir", "2e", 0.6747, 0.25, 0.5365]]}}, "notes_on_the_results": {"notes": ["No lower state came from starting with parallel spins."]}, "run_times": {"relaxation_and_ground_state": ["The learned potential PET-MAD, first guess at the structure, which DFT may not use (10 atoms): 13 s on 4 vCPUs (AMD EPYC).", "Our DFT code, r²SCAN single point, 2 runs (10 atoms): 10 s (150 k-points, light settings) and 17 s (48 k-points, spin-polarised) on 4 vCPUs (AMD EPYC).", "Our DFT code, r²SCAN single point, 3 runs (10 atoms): from 5 s (150 k-points, spin-polarised, light settings) to 9 s (420 k-points) on 16 vCPUs (AMD EPYC), summing to 20 s.", "Our DFT code, r²SCAN relaxation, 2 runs (10 atoms): 15 s (200 k-points, 6 steps) and 16 s (420 k-points, 4 steps) on 16 vCPUs (AMD EPYC).", "Our DFT code, r²SCAN single point with band energies (10 atoms, 200 k-points, bands at 303 k-points): 12 s on 16 vCPUs (AMD EPYC).", "Our DFT code, r²SCAN single point with density of states (10 atoms, 90 k-points, 720-point k-mesh for the density of states): 11 s on 16 vCPUs (AMD EPYC).", "Our DFT code, r²SCAN+SOC single point with density of states (10 atoms, 90 k-points, 720-point k-mesh for the density of states): 32 s on 16 vCPUs (AMD EPYC).", "Together these used 31 vCPU-minutes."]}}